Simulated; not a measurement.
{"formula": "Sr2NiPd4Ge3", "space_group": "P-4m2", "property": "electric field gradients and quadrupole couplings", "method": {"name": "r²SCAN", "program": "our DFT code", "known_error": "In our tests on 74 crystals, none a known magnet or with a U, 83 quadrupole couplings lay typically 10% from the measured ones, but small ones can be far off, and in four salts with nearly degenerate d orbitals Fe's Mössbauer splittings were mostly 1.6 to 3 times too large."}, "notes": ["The gradients are for atoms at rest. Vzz is the tensor's principal value of largest size. A coupling is the size of eQVzz/h, for the isotope's tabulated quadrupole moment Q (Stone, IAEA, INDC(NDS)-0833, 2021). A site's number counts its element's sites in the structure's order.", "The gradient at Ni is less sure than the known error says. In our repeats of gradients over 0.3 × 10²¹ V/m² that passed our other checks, our DFT code's and VASP's sizes differed by over a quarter at 17 of 48 sites of Ni and 12 of 44 of Ir, against 4% of all others.", "The remaining notes are on the crystal's structure and ground state.", "r²SCAN can give a metal moments that are too large, or that the real one lacks, and can choose the wrong order."], "caution": "Some of these results are doubtful; see the notes after them.", "values": {"sites": {"Sr": {"Vzz_1e21_V_per_m2": -0.41, "asymmetry": 0.67, "isotope": "87Sr", "quadrupole_coupling_size_MHz": 3.02, "highest_NQR_line_MHz": 0.484}, "Ni": {"Vzz_1e21_V_per_m2": 1.46, "asymmetry": 0.75, "isotope": "61Ni", "quadrupole_coupling_size_MHz": 5.74, "highest_NQR_line_MHz": 3.13}, "Pd1": {"Vzz_1e21_V_per_m2": 3.95, "asymmetry": 0.04, "isotope": "105Pd", "quadrupole_coupling_size_MHz": 63.0, "highest_NQR_line_MHz": 18.9}, "Pd2": {"Vzz_1e21_V_per_m2": 4.67, "asymmetry": 0.02, "isotope": "105Pd", "quadrupole_coupling_size_MHz": 74.6, "highest_NQR_line_MHz": 22.4}, "Pd3": {"Vzz_1e21_V_per_m2": 3.69, "asymmetry": 0.07, "isotope": "105Pd", "quadrupole_coupling_size_MHz": 59.0, "highest_NQR_line_MHz": 17.7}, "Ge1": {"Vzz_1e21_V_per_m2": -5.78, "asymmetry": 0.05, "Vzz_axis": "along c", "isotope": "73Ge", "quadrupole_coupling_size_MHz": 27.4, "highest_NQR_line_MHz": 4.56}, "Ge2": {"Vzz_1e21_V_per_m2": -1.55, "asymmetry": 0.74, "isotope": "73Ge", "quadrupole_coupling_size_MHz": 7.36, "highest_NQR_line_MHz": 1.17}}}, "structure": {"cell": {"a": 4.342, "c": 10.202}, "sites": [["Sr", "2g", 0, 0.5, 0.243], ["Ni", "1a", 0, 0, 0], ["Pd", "1c", 0.5, 0.5, 0.5], ["Pd", "1d", 0, 0, 0.5], ["Pd", "2g", 0, 0.5, 0.8735], ["Ge", "1b", 0.5, 0.5, 0], ["Ge", "2g", 0, 0.5, 0.6269]], "relaxed_in": "r²SCAN", "starting_structure": "a calculated one from the Alexandria database"}, "ground_state": {"method": "r²SCAN", "program": "our DFT code", "energy_above_hull_meV_per_atom": 77, "magnetic_order": "antiferromagnetic"}, "notes_on_the_results": {"notes": ["At Ge2, a coarser mesh of k-points changes the gradient by 6%.", "By Löwdin's projections, Ge1's p orbital along the axis of Vzz holds 1.03 electrons, and the two across it 0.97 each on average; Ge2's p orbital along the axis of Vzz holds 0.98 electrons, and the two across it 0.97 each on average. These counts move charge from anions to cations, so they compare only between sites with like neighbours, and to about 0.03 electron. In our tests an imbalance of under 0.2 electron followed the gradient poorly.", "The gradient at Pd1, Pd2 and Pd3 is what is left of large parts that cancel. In our repeats of gradients over 0.3 × 10²¹ V/m² that passed our other checks, our DFT code's and VASP's sizes differed by over a quarter at 3 of 36 sites of Pd and 12 of 55 of Pt.", "At Sr, Ni, Pd1, Pd2 and Pd3, a coarser mesh of k-points may change the gradient by up to a quarter, or by 0.04 × 10²¹ V/m² where it is small.", "The gradients are those of the magnetic state, whose order, uneven filling of the orbitals or slight distortion can give a site a gradient or an asymmetry that the structure's symmetry forbids. Where it makes a site's atoms differ, the largest is given. Vzz runs from −1.55 to +1.08 at Ge2 and from −0.41 to +0.39 at Sr. An NQR line leaves out the hyperfine field of that order, which would split it.", "The remaining notes are on the crystal's structure and ground state.", "In its magnetic order, a distortion shifts atoms by up to 0.02 Å, which is averaged out in the structure that is given."]}, "run_times": {"this_property": ["Our DFT code, r²SCAN single point with electric field gradients, 2 runs (20 atoms, spin-polarised): 2.8 min (240 k-points) and 3.2 min (528 k-points) on 16 vCPUs (Intel Xeon).", "Our DFT code, r²SCAN single point (20 atoms, 256 k-points, spin-polarised): 92 s on 16 vCPUs (AMD EPYC).", "Together these used 2.0 vCPU-hours."]}}